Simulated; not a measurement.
{"formula": "Sr2GaO3Cl", "space_group": "P4/nmm", "property": "elastic stiffness", "method": {"name": "r²SCAN, from the stresses under strains of about 1% with the atoms relaxed, at 0 K", "program": "dft", "known_error": "In our tests of r²SCAN on semiconductors and insulators without moments, the bulk modulus was typically 6% from the measured one (167 crystals), and the shear modulus 4%, mostly too high (57)."}, "notes": ["The constants are the independent ones, in Voigt's notation, with x along a and y in the plane of a and b.", "The first three moduli are a polycrystal's, as Hill's means of Reuss's and Voigt's bounds, and they give the sound speeds and the Debye temperature. The hydrostatic bulk modulus is a single crystal's, in the limit of zero pressure. The minimum conductivity is Cahill's estimate of what vibrations alone would carry in the same solid fully disordered, at high temperature, and isn't the crystal's.", "An elastically stable crystal can still have unstable vibrations.", "The remaining notes are on the crystal's structure and ground state.", "The gap in r²SCAN is typically 20 to 30% too narrow, by our tests."], "values": {"bulk_modulus_GPa": 71.2, "shear_modulus_GPa": 46.8, "young_modulus_GPa": 115, "poisson_ratio": 0.23, "elastically_stable": true, "elastic_constants_GPa": {"C11": 157, "C12": 93.1, "C13": 38.2, "C33": 70.9, "C44": 46.2, "C66": 92.0}, "density_g_per_cm3": 4.98, "hydrostatic_bulk_modulus_GPa": 61.9, "bulk_modulus_bounds_GPa": [61.9, 80.4], "shear_modulus_bounds_GPa": [42.3, 51.2], "universal_anisotropy_index": 1.3, "bulk_over_shear_modulus": 1.52, "young_moduli_along_x_y_z_GPa": [97.7, 97.7, 59.2], "linear_compressibilities_along_x_y_z_per_TPa": [2.21, 2.21, 11.7], "longitudinal_sound_speed_km_per_s": 5.18, "transverse_sound_speed_km_per_s": 3.07, "mean_sound_speed_km_per_s": 3.4, "debye_temperature_K": 404, "minimum_lattice_thermal_conductivity_W_per_m_K": 1.0}, "structure": {"origin_choice": 2, "cell": {"a": 3.881, "c": 14.55}, "sites": [["Sr", "2c", 0.25, 0.25, 0.0938], ["Sr", "2c", 0.25, 0.25, 0.3413], ["Ga", "2c", 0.25, 0.25, 0.7968], ["O", "2c", 0.25, 0.25, 0.9254], ["O", "4f", 0.75, 0.25, 0.2283], ["Cl", "2c", 0.25, 0.25, 0.5775]], "relaxed_in": "r²SCAN", "starting_structure": "a calculated one, made by putting other elements into a structure from the Materials Project or the Crystallography Open Database and relaxing it with the learned potential PET-OMat"}, "ground_state": {"method": "r²SCAN", "program": "dft", "energy_above_hull_meV_per_atom": 0, "magnetic_order": "none"}, "run_times": {"this_property": ["r²SCAN relaxation in a fixed cell for the elastic constants, 4 runs (14 atoms, 98 k-points): from 14 s to 27 s (both of those: 4 steps) on 16 vCPUs (Intel Xeon), summing to 75 s.", "r²SCAN relaxation in a fixed cell for the elastic constants (14 atoms, 98 k-points, 1 step): 13 s on 4 vCPUs (Intel Xeon).", "Together these used 21 vCPU-minutes."]}}